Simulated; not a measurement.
{"step": "CH3CH2CH* → CH3CH2C* + H*", "face": "Ru(10-11)", "about": "Part of a network of reactions for the thermal atomic layer deposition of Ru on itself. The slab was cut from the crystal at rev-vdW-DF2's lattice (a = 2.711, c = 4.276 Å), and is 6.5 Å thick, with its lowest 50% of atoms held. In rev-vdW-DF2 its surface energy is 10% above that of the lowest face that was tried, (0001). In rev-vdW-DF2's tests of this slab with Cl, CO and an adatom, a finer k-mesh than the energies' moved an energy of adsorption by up to 0.02 eV (1.0%), a wider cell (where the site was the same) by 0.008 eV (0.4%), and more held layers by 0.09 eV (4.8%), where the percentages are of those energies' mean size.", "method": "Plane-wave PAW DFT in our DFT code. rev-vdW-DF2 made the structures and vibrations, from starts that learned potentials proposed, and r²SCAN+rVV10, optB88-vdW and RPBE are single points on those structures. optB88-vdW is close kin to rev-vdW-DF2, so their agreement shows little, and RPBE has no dispersion, so it binds large fragments too weakly. A star marks what is adsorbed. Each fragment is alone in its cell on a clean face, where a film that grows is crowded and rough. Energies are electronic, with no zero-point energy unless they say so. The slab is Ru56, with its lowest 28 atoms held, in a cell of 0.93 nm² by 25 Å, with a dipole correction. Its k-mesh is 2×2 shifted for structures and 3×3 for energies, which are extrapolated from a Gaussian smearing of 0.2 eV. Each energy had a search for lower electronic states. rev-vdW-DF2's also tested for a magnet, and the other methods have spin only where it found one. Wavenumbers are with the slab held still, so by the reduced mass the stretch of a bond to one of its atoms is too low, by up to about half where that atom is much the lighter. Reactants and products are each at their lowest found, and apart, from runs that aren't among those timed here. Atoms count as bonded within 1.22 times the sum of their covalent radii plus 0.1 Å, and hollows of different stacking aren't told apart.", "search": "The learned potential PET-MAD began 18 scans and 40 guesses with the bonds half made, and refined the lowest, which it also tried at 24 other places. Another learned potential climbed from 32 copies of the lowest tops. DFT tried 4 of the lowest paths, and a lower one may exist. Moves between sites and conformers are taken to be faster than the step. One calculator jumped between all these structures, which is the likely cause of any warning on its trajectory's energy.", "known_errors": ["Against 15 barriers of small molecules on Ru, Rh, Ir and NiAl, derived from measurements (three are those of functionals that match molecular beams, one of them RPBE), the mean absolute error was 0.41 eV (46% of the mean size) in rev-vdW-DF2, 0.50 (55%) in r²SCAN+rVV10, 0.35 (39%) in optB88-vdW and 0.16 (18%) in RPBE. On average rev-vdW-DF2 put the 7 from the gas 0.56 eV (77%) too low, the 5 splittings on the surface 0.29 eV (31%) too low and the 3 recombinations 0.28 eV (22%) too high. In rev-vdW-DF2, 29 differences between them of over 0.2 eV (0.87 on average) were 58% off, and 86% had the right sign. So rev-vdW-DF2 missed our pass mark (0.2 eV and 25%, with differences under 50% off and 85% right in sign). RPBE met it. Trends between faces are barely tested. No measured case had a halogen, a precursor or a large ligand, or was on Mo or a silicide.", "A random 162 steps were searched again on PET-MAD alone, about three times as hard and from another seed. In rev-vdW-DF2 its top was over 0.1 eV lower (about 14% of a typical barrier) in 24, and that much higher in 11. Only 10 of the lower ones were converged saddles that lead to the products, and those were at most 0.5 eV lower.", "As a test of the program alone, VASP made r²SCAN+rVV10 single points on the same structures for 1099 steps of smaller fragments without spin. Its barriers differed from our DFT code's by a mean 0.004 eV (0.6% of their mean size), and by at most 0.03."], "outcome": "The top is a saddle that was converged on DFT's forces, with a negative curvature along its mode. DFT relaxations from its two sides gave the structures before and after it. Those could stop at 0.05 eV/Å, so either may be a shelf and no true minimum.", "top_above_the_reactants_eV": {"rev-vdW-DF2": 0.2, "r²SCAN+rVV10": 0.2, "optB88-vdW": 0.22, "RPBE": 0.26, "range": "0.06 eV, 27% of their mean size (0.02 eV without RPBE)"}, "reaction_energy_eV": {"rev-vdW-DF2": -0.94, "r²SCAN+rVV10": -1.04, "optB88-vdW": -0.88, "RPBE": -0.75, "range": "0.29 eV, 32% of their mean size (0.16 eV without RPBE)", "signs": "agree"}, "rates": {"about": "By transition-state theory, at kT/h over the highest in free energy of the top and the two sides, with no tunnelling, diffusion or count of equivalent paths. Where two fragments meet, a constant is per site, and is to be multiplied by both coverages. The adsorbate's atoms vibrate harmonically on a rigid slab, with imaginary modes and those under 50 cm⁻¹ raised to that, which understates the entropy of what is loosely bound.", "°C": [200, 300, 400], "forward": {"rev-vdW-DF2_zero_point_change_to_the_top_eV": -0.08, "rev-vdW-DF2_prefactor_over_the_top_at_300_°C_per_s": "8.2e+12", "log10_rate_constant_per_s": {"rev-vdW-DF2": [11.5, 11.8, 12.0], "r²SCAN+rVV10": [11.6, 11.9, 12.1], "optB88-vdW": [11.4, 11.7, 11.9], "RPBE": [10.9, 11.3, 11.6], "range": [0.7, 0.6, 0.5], "range_without_RPBE": [0.2, 0.2, 0.2]}}, "backward": {"rev-vdW-DF2_zero_point_change_to_the_top_eV": 0.0, "rev-vdW-DF2_prefactor_over_the_top_at_300_°C_per_s": "1.4e+13", "log10_rate_constant_per_s": {"rev-vdW-DF2": [1.0, 3.1, 4.7], "r²SCAN+rVV10": [-0.1, 2.2, 3.9], "optB88-vdW": [1.4, 3.5, 5.0], "RPBE": [2.3, 4.2, 5.6], "range": [2.4, 2.0, 1.7], "range_without_RPBE": [1.5, 1.3, 1.1]}}}, "in_rev-vdW-DF2": {"apart": {"CH3CH2CH*": "C to 3 Ru; H to 1 Ru", "CH3CH2C*": "C to 4 Ru", "H*": "H to 3 Ru"}, "along_the_path": {"before": {"eV_against_the_top_on_the_structures_mesh": -0.02, "parting_C1–H2_Å": 1.27, "bonded": "C to 3 Ru; H to 1 Ru"}, "top": {"eV_against_the_top_on_the_structures_mesh": 0.0, "parting_C1–H2_Å": 1.45, "bonded": "C to 3 Ru; H to 1 Ru"}, "after": {"eV_against_the_top_on_the_structures_mesh": -0.68, "parting_C1–H2_Å": 2.63, "bonded": "C to 3 Ru; H to 2 Ru"}}, "at_the_top": {"bonds_to_the_slab_Å": {"C1–Ru(s)": [2.04, 2.06, 2.14], "H2–Ru(s)": [1.67]}, "own_bonds_Å": {"C1–C3": 1.51, "C3–H4": 1.11, "C3–H5": 1.1, "C3–C6": 1.53, "C6–H7": 1.1, "C6–H8": 1.1, "C6–H9": 1.1}, "bader_charge_e": -0.38, "bader_charges_e": {"C1": -0.45, "H2": -0.04, "C3": 0.06, "H4": 0.01, "H5": 0.01, "C6": 0.03, "H7": -0.0, "H8": 0.0, "H9": -0.0}, "work_function_eV": {"clean": 5.2, "with_it": 4.68}, "d_band_centre_of_the_bonded_atoms_when_clean_eV": -1.38, "largest_move_of_a_slab_atom_Å": 0.07, "wavenumbers_cm-1": "517i 52 69 166 217 239 315 341 476 569 767 909 1021 1039 1066 1222 1260 1355 1404 1438 1443 1906 2902 2935 2945 3002 3016", "structure_Å": "C1 0.00 0.00 1.25; H2 -0.80 -1.20 1.42; C3 0.04 0.26 2.74; H4 -0.99 0.35 3.12; H5 0.51 1.25 2.89; C6 0.81 -0.81 3.52; H7 1.85 -0.86 3.19; H8 0.79 -0.58 4.60; H9 0.35 -1.80 3.38; Ru(s) -0.63 -1.42 -0.22; Ru(s) -0.63 1.27 -0.24; Ru(s) 1.65 -0.07 0.04"}}, "run_times": ["a search for a fragment's poses with the learned potential PET-MAD (65 atoms): 308 s on 16 vCPUs (AMD EPYC).", "a search for a step's saddles with the learned potential PET-MAD (65 atoms): 900 s on 16 vCPUs (Intel Xeon).", "rev-vdW-DF2 search for a saddle and its ends in our DFT code, with the learned potential PET-MAD choosing the steps (65 atoms): 1,123 s on 16 vCPUs (AMD EPYC).", "rev-vdW-DF2 relaxation of a slab in our DFT code (56 atoms): 27 s on 16 vCPUs (AMD EPYC).", "rev-vdW-DF2 single point on a slab in our DFT code, with a search for lower electronic states, 3 runs (56 to 65 atoms): 19 to 446 s each on 16 vCPUs (AMD EPYC, Intel Xeon).", "r²SCAN+rVV10 single point on a slab in our DFT code, with a search for lower electronic states, 2 runs (56 to 65 atoms): 107 to 234 s each on 16 vCPUs (AMD EPYC).", "optB88-vdW single point on a slab in our DFT code, with a search for lower electronic states, 2 runs (56 to 65 atoms): 53 to 68 s each on 16 vCPUs (AMD EPYC, Intel Xeon).", "RPBE single point on a slab in our DFT code, with a search for lower electronic states, 2 runs (56 to 65 atoms): 29 to 55 s each on 16 vCPUs (AMD EPYC).", "searches for saddles and their ends with a learned potential, and not DFT (65 atoms): 18 s on one shared H100.", "rev-vdW-DF2 force constants of an adsorbate by finite differences in our DFT code, 2 runs (65 atoms): 730 to 1,026 s each on 16 vCPUs (Intel Xeon)."]}